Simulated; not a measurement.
{"formula": "AlO(OH)", "space_group": "Pnma", "property": "relaxed structure and ground state", "method": {"name": "MS2", "program": "VASP 6.6.1", "in_general": "The crystal is relaxed with density functional theory in VASP, a plane-wave PAW code, using MS2, a meta-GGA functional, with spin. DFT starts from a learned potential's guess (PET-MAD or PET-OMat) where that lies near the starting structure, and from the starting structure too where the guess goes far. A few collinear magnetic orders are tried wherever a moment survives, and the relaxation keeps the starting symmetry unless such an order lowers it. All this is at 0 K, for perfectly ordered crystals, without zero-point energy, spin–orbit coupling, a Hubbard U or long-range dispersion forces. VASP gives the energies, forces and stresses, and our own optimiser moves the atoms and the cell, with the stress corrected for the finite cutoff. In our tests, runs on one structure settled in states up to 0.17 eV per atom apart, and volumes were up to 8% too small."}, "values": {"volume_Å3_per_atom": 7.4, "density_g_per_cm3": 3.36, "formation_energy_eV_per_atom": -2.368, "band_gap_eV": 6.05, "least_direct_gap_eV": 6.05, "magnetic_order": "none"}, "structure": {"cell": {"a": 9.414, "b": 2.842, "c": 4.427}, "sites": [["Al", "4c", 0.1457, 0.25, 0.0442], ["O", "4c", 0.3002, 0.25, 0.7844], ["O", "4c", 0.447, 0.25, 0.3052], ["H", "4c", 0.4148, 0.25, 0.093]], "relaxed_in": "MS2", "starting_structure": "a measured one from the Crystallography Open Database", "before_relaxation": {"space_group": "Pnma", "cell": {"a": 9.425, "b": 2.845, "c": 4.401}, "sites": [["Al", "4c", 0.1446, 0.25, 0.0448], ["O", "4c", 0.3012, 0.25, 0.7877], ["O", "4c", 0.4465, 0.25, 0.303], ["H", "4c", 0.4124, 0.25, 0.0905]]}}, "measured": ["Measured at an unlisted temperature: a = 9.425 Å, b = 2.845 Å and c = 4.401 Å (Hill, Physics and Chemistry of Minerals, 1979; COD 9005758). The relaxed volume is 0.4% larger. In the measured cell, the relaxed fractional coordinates put every atom within 0.03 Å of its measured place."], "notes_on_the_results": {"notes": ["Relaxed AlO(OH): space group Pnma, 16 atoms in the primitive cell, 7.40 Å³ per atom, 3.36 g/cm³", "Neighbours: Al has 6 O (3 at 1.85, 2 at 1.97 and 1 at 1.99 Å) [AlO₆ octahedron, angles 76 to 101°]. O1 has 1 H at 1.74 Å on another atom and 3 Al at 1.85 Å. O2 has 1 H at 0.99 Å and 3 Al (2 at 1.97 and 1 at 1.99 Å). H has 1 O at 0.99 Å, and faces 1 O at 1.74 Å (O–H···O 160°). The shortest Al–Al distance is 2.84 Å.", "Formation energy: −2.368 eV per atom, from fcc Al (space group Fm-3m), O₂ molecules and H₂ molecules.", "Magnetism: no moments survive from a start with parallel spins.", "Band gap (MS2): 6.05 eV, direct, at Γ."]}, "run_times": {"this_calculation": ["VASP, MS2 single point, 2 runs (16 atoms): 1.7 min (48 k-points, spin-polarised, light settings) and 2.8 min (160 k-points) on 4 vCPUs (AMD EPYC).", "The learned potential PET-OMat, finite-difference Hessian to precondition DFT's relaxation (16 atoms): 12 s on 4 vCPUs (AMD EPYC).", "VASP, MS2 relaxation (16 atoms, 48 k-points, 4 steps): 4.3 min on 4 vCPUs (Intel Xeon).", "VASP, MS2 single point with band energies (16 atoms, 80 k-points, bands at 122 k-points): 7.4 min on 4 vCPUs (AMD EPYC).", "Together these used 66 vCPU-minutes."]}}